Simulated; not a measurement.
{"formula": "LaPt2ZnGa2", "space_group": "P-3m1", "property": "Bader charges", "method": {"name": "r²SCAN, with Bader's analysis of the density", "program": "our DFT code", "known_error": "In our tests on over 100 crystals, our DFT code's and VASP's mean charges of an element differed by 0.01 e in the median, and by about 0.3 e at most, in perchlorates, where our DFT code's match a calculation with all the electrons."}, "notes": ["A Bader charge is not an oxidation state: in a salt it's usually smaller, and in an alloy it also counts how the atoms share the space.", "Our own script averages the atoms' charges, and gives any maximum of the density on a bond between two like atoms of a non-metal or metalloid to those atoms.", "Electrons between the atoms, as in an electride, count as an atom's unless the density has a maximum there.", "The values leave out spin–orbit coupling."], "structure": {"cell": {"a": 4.345, "c": 6.971}, "sites": [["La", "1a", 0, 0, 0], ["Pt", "2d", "1/3", "2/3", 0.3037], ["Zn", "1b", 0, 0, 0.5], ["Ga", "2d", "1/3", "2/3", 0.6873]], "relaxed_in": "r²SCAN", "starting_structure": "a calculated one from the Alexandria database"}, "values": {"mean_charges_e": {"La": 1.68, "Pt": -1.43, "Zn": 0.45, "Ga": 0.36}, "mean_basin_volumes_Å3": {"La": 21.8, "Pt": 25.0, "Zn": 12.7, "Ga": 14.8}}, "ground_state": {"method": "r²SCAN", "program": "our DFT code", "energy_above_hull_meV_per_atom": 63, "magnetic_order": "none"}, "run_times": {"this_property": ["Our DFT code, r²SCAN single point with Bader charges (6 atoms, 972 k-points): 19 s on 4 vCPUs (AMD EPYC)."]}}